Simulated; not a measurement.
{"fragment": "H2O", "formula": "H2O", "covered_by": "CO*, 10 in the cell, or 9.9 a nm²", "face": "Rh(111)", "about": "Part of a network of reactions for the thermal atomic layer deposition of Rh on itself. The slab was cut from the crystal at rev-vdW-DF2's lattice (a = 3.811 Å), and is 6.6 Å thick, with its lowest 50% of atoms held. In rev-vdW-DF2's tests of this slab with Cl, CO and an adatom, a finer k-mesh than the energies' moved an energy of adsorption by up to 0.01 eV (0.6%), a wider cell (where the site was the same) by 0.04 eV (2.1%), and more held layers by 0.06 eV (3.0%), where the percentages are of those energies' mean size. The clean slab has no moment in rev-vdW-DF2, but r²SCAN+rVV10 has a magnetic state that is 3 meV an atom lower, which isn't used.", "method": "Plane-wave PAW DFT in our DFT code. rev-vdW-DF2 made the structures and vibrations, from starts that learned potentials proposed, and r²SCAN+rVV10, optB88-vdW and RPBE are single points on those structures. optB88-vdW is close kin to rev-vdW-DF2, so their agreement shows little. RPBE has no dispersion, so it binds large fragments too weakly, to the slab and to each other. A star marks what is adsorbed. Energies are electronic, with no zero-point energy unless they say so. PET-MAD ran with D3 dispersion. The slab is Rh64, with its lowest 32 atoms held, in a cell of 1.01 nm² by 22.5 Å, with a dipole correction. Its k-mesh is 2×2 shifted for structures and 3×3 shifted for energies, which are extrapolated from a Gaussian smearing of 0.2 eV. Each energy had a search for lower electronic states. rev-vdW-DF2's also tested for a magnet, and the other methods have spin only where it found one. In a bond or a structure the slab's atoms are marked (s) and the layer's (l), and z is from the slab's highest atom under the layer alone. Atoms count as bonded within 1.22 times the sum of their covalent radii plus 0.1 Å, and hollows of different stacking aren't told apart. Wavenumbers are with the slab held still, so by the reduced mass the stretch of a bond to one of its atoms is too low, by up to about half where that atom is much the lighter. The layer is held still too, so the stretch of a heavy atom's bond to one of its light atoms can be several times too low. The layer's copies are spectators, and whatever the equation names is added to them. Every structure has that same count, which stay whole on the slab but are arranged anew, and its energy is taken against the layer alone, as its own search arranged it, which needn't be the lowest way. What is added can squeeze the spectators into the rest of a small cell, which can cost more than on a wide face at this coverage. Only a metal atom that is added, bare or in a complex, may bond to spectators, and not if one of its ligands is their like. Any other bond to one counts as another species, and so as another step. Whether such a layer would form, or last at a process's temperature, isn't tested here.", "the_layer_alone_in_rev-vdW-DF2": {"copies_by_their_bonds": {"C to 3 Rh": 6, "C to 2 Rh": 2, "C to 1 Rh": 2}}, "known_errors": ["Against 9 binding energies of H, O and small molecules on Ru, Rh and Ir, derived from measurements, the mean absolute error was 0.33 eV (29% of the mean size) in rev-vdW-DF2, 0.49 (43%) in r²SCAN+rVV10, 0.33 (29%) in optB88-vdW and 0.29 (25%) in RPBE. In rev-vdW-DF2, all of them were too strong. RPBE's error is mostly that of NH₃ and two alkanes, which it binds too weakly or not at all. In rev-vdW-DF2, 7 differences between them of over 0.2 eV (0.61 on average) were 25% off, and 100% had the right sign. So rev-vdW-DF2 missed our pass mark (0.2 eV and 25%, with differences under 50% off and 85% right in sign). Trends between faces are barely tested. No measured case had a halogen, a precursor or a large ligand, or was on Mo or a compound.", "That check is of clean faces. Among spectators only two values were checked, water's binding among O on Ru and CO's barrier to burning among O on Rh (with 0.44 of a layer, against the measured 0.5), and the mean absolute error was 0.18 eV (20% of the mean size) in rev-vdW-DF2, 0.33 (37%) in r²SCAN+rVV10, 0.18 (21%) in optB88-vdW and 0.27 (30%) in RPBE. These are too few for a pass.", "A lower arrangement may exist. A fragment that is no step's reactant has seldom had such a start.", "Of 161 random states and tops on covered faces, a search twice as long from another seed found one lower by over 0.1 eV for 29 (18%), by 1.12 eV at most, and only a higher one for 25. It found one for 1 of the 2 that had none.", "In 14 random cases with no spin in the narrower cells, VASP's r²SCAN+rVV10 gave the saddles' heights over their two ends within 0.008 eV of this program's on average (1.0% of their mean size), and 0.04 eV at worst."], "search": "The learned potential PET-MAD relaxed 56 starts, and then 32 changes to the lowest. Another learned potential relaxed the lowest again. DFT relaxed 5 of the proposed structures.", "reaction": "H2O(g) → H2O*", "its_energy_eV": {"covered": {"rev-vdW-DF2": -0.78, "r²SCAN+rVV10": -1.02, "optB88-vdW": -0.81, "RPBE": 0.03, "range": "1.05 eV, 159% of their mean size (0.24 eV without RPBE)", "signs": "too near zero to tell"}, "clean": {"rev-vdW-DF2": -0.5, "r²SCAN+rVV10": -0.64, "optB88-vdW": -0.51, "RPBE": -0.08}}, "rise_from_the_clean_face_eV": {"rev-vdW-DF2": -0.27, "r²SCAN+rVV10": -0.38, "optB88-vdW": -0.29, "RPBE": 0.1, "range": "0.48 eV, 185% of their mean size (0.11 eV without RPBE)", "signs": "differ, but only by RPBE's"}, "in_rev-vdW-DF2": {"bonded": "O to 1 Rh", "bonded_on_the_clean_face": "O to 1 Rh", "bonds_to_the_slab_Å": {"O1–Rh(s)": [2.23]}, "own_bonds_Å": {"O1–H2": 0.98, "O1–H3": 0.98}, "bader_charge_e": 0.12, "bader_charges_e": {"O1": -1.09, "H2": 0.6, "H3": 0.61}, "work_function_eV": {"the_layer_alone": 7.07, "with_it": 6.75}, "wavenumbers_cm-1": "178 186 260 262 578 712 1584 3476 3557", "to_the_nearest_spectators_Å": ["H3–O(l) 2.05", "H2–O(l) 2.14", "O1–C(l) 3.14"], "structure_Å": "O1 0.00 0.00 2.08; H2 -0.80 -0.39 2.50; H3 0.77 -0.45 2.50; Rh(s) 0.00 -0.01 -0.14; O(l) 2.54 -1.49 2.50; O(l) -2.62 -1.51 2.46; C(l) -0.03 3.05 1.35"}, "run_times": ["a search for a fragment's layers with the learned potential PET-MAD (104 atoms): 1,546 s on 16 vCPUs (AMD EPYC).", "anneals by molecular dynamics, and relaxations with a learned potential, and not DFT (84 atoms): 80 s on one shared H100.", "relaxations with a learned potential, and not DFT, 2 runs (84 to 87 atoms): 2 to 3 s each on one shared H100.", "rev-vdW-DF2 relaxation of a slab in our DFT code, 9 runs (84 to 87 atoms): 51 to 213 s each on 16 vCPUs (AMD EPYC, Intel Xeon).", "rev-vdW-DF2 single point on a slab in our DFT code, with a search for lower electronic states, 4 runs (84 to 87 atoms): 41 to 776 s each on 16 vCPUs (AMD EPYC, Intel Xeon).", "a search for a fragment's poses with the learned potential PET-MAD (67 atoms): 63 s on 16 vCPUs (AMD EPYC).", "a search for a fragment's poses among spectators with the learned potential PET-MAD (87 atoms): 222 s on 16 vCPUs (Intel Xeon).", "r²SCAN+rVV10 single point on a slab in our DFT code, with a search for lower electronic states, 2 runs (84 to 87 atoms): 127 to 265 s each on 16 vCPUs (AMD EPYC, Intel Xeon).", "optB88-vdW single point on a slab in our DFT code, with a search for lower electronic states, 2 runs (84 to 87 atoms): 64 to 69 s each on 16 vCPUs (AMD EPYC, Intel Xeon).", "RPBE single point on a slab in our DFT code, with a search for lower electronic states, 2 runs (84 to 87 atoms): 76 to 81 s each on 16 vCPUs (Intel Xeon).", "rev-vdW-DF2 force constants of an adsorbate by finite differences in our DFT code (87 atoms): 787 s on 16 vCPUs (Intel Xeon)."]}